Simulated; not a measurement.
{"formula": "Ag4Au3Zn4", "space_group": "Imm2", "property": "orbital make-up of the electronic states", "method": {"name": "r²SCAN, with Löwdin's projections of the states", "program": "our DFT code", "known_error": "In our tests on 61 crystals, our DFT code and VASP agreed within 0.05 eV on a centre and 1 point on a share nine times in ten, but another choice of orbitals often changes a share by 10 to 60% of itself, and typically moves a centre by 0.1 eV, or by 0.3 for an early metal's d and 0.7 for a metal's p."}, "notes": ["Our DFT code projects the states on free atoms' orbitals, made orthogonal by Löwdin's method, and our own script averages over energy, so counts and shares are approximate.", "A shell's centre is the mean energy of the middle 80% of its filled states, over all its element's atoms, and its marks are the means around their 10% and 90% points. Its count includes its share of the bonds, so a formally empty shell has one too.", "In our tests against measurement (in arXiv:1505.05245 and arXiv:2007.11150), r²SCAN put the d states of Zn and Cd 1.6 to 3.2 eV too high.", "Energies are from the Fermi level, and states are counted down to −12 eV, or −17 for Zn 3d. A shell may have gaps between its marks, so its centre is a mean and needn't be a level. Weight in a distant band can pull a mark far out, and the centre too.", "Densities of states are of both spins, and are converged to about 5%, except beside narrow peaks and in dips. Those at the Fermi level are averaged over about 0.1 eV, so beside a steep edge they take in its tail.", "These states are calculated without spin–orbit coupling, which would split Au 5d."], "caution": "Some of these results are doubtful; see the notes after them.", "values": {"filled_shells": {"Ag 4d": {"electrons_per_atom": 9.9, "centre_eV": -4.93, "lower_mark_eV": -6.4, "upper_mark_eV": -3.6}, "Au 5d": {"electrons_per_atom": 9.8, "centre_eV": -4.81, "lower_mark_eV": -6.7, "upper_mark_eV": -3.2}, "Zn 3d": {"electrons_per_atom": 10.0, "centre_eV": -7.67, "lower_mark_eV": -8.0, "upper_mark_eV": -6.8}}, "states_at_the_fermi_level_per_eV_per_atom": 0.24, "mean_states_per_eV_per_atom_in_ranges_from_the_fermi_level": {"−1.5 to 0 eV": 0.28, "−0.3 to 0 eV": 0.26, "0 to 0.3 eV": 0.24, "0 to 1.5 eV": 0.22}, "shares_at_the_fermi_level_percent": {"Au 5d": 7, "Ag 4d": 5, "Zn 3d": 1, "the rest": 87}, "states_at_the_fermi_level_per_eV_per_atom_of_its_element": {"Ag 4d": 0.037, "Au 5d": 0.061, "Zn 3d": 0.004}}, "structure": {"cell": {"a": 2.92, "b": 4.377, "c": 28.105}, "sites": [["Ag", "2a", 0, 0, 0], ["Ag", "2a", 0, 0, 0.1826], ["Ag", "2b", 0, 0.5, 0.309], ["Ag", "2b", 0, 0.5, 0.8627], ["Au", "2a", 0, 0, 0.4523], ["Au", "2a", 0, 0, 0.7174], ["Au", "2b", 0, 0.5, 0.5937], ["Zn", "2a", 0, 0, 0.5426], ["Zn", "2b", 0, 0.5, 0.1269], ["Zn", "2b", 0, 0.5, 0.4033], ["Zn", "2b", 0, 0.5, 0.7696]], "relaxed_in": "r²SCAN", "starting_structure": "a calculated one from the Alexandria database"}, "ground_state": {"method": "r²SCAN", "program": "our DFT code", "energy_above_hull_meV_per_atom": 41, "magnetic_order": "none"}, "notes_on_the_results": {"notes": ["Within 1.5 eV of the Fermi level the density of states, per eV and atom and averaged over about 0.1 eV, is highest (0.31) at −0.55 eV. Within 1.5 eV of the Fermi level it is lowest (0.20) at +0.50 eV.", "The rest of the states lies in shells that aren't named, such as most elements' outer s, or in no orbital, as between the atoms. At the Fermi level it is so large that the named shells are a poor description. Most metals' empty p shells aren't projected on, so their neighbours' counts and shares take in part of that weight."]}, "run_times": {"this_property": ["Our DFT code, r²SCAN single point with density of states (11 atoms, 12×12×12 k-mesh, 23×23×23 k-mesh for the density of states): 3.3 min on 16 vCPUs (AMD EPYC)."]}}